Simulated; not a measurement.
{"formula": "Mg2NbRh2", "space_group": "Cmmm", "property": "relaxed structure and formation energy", "method": {"name": "r²SCAN", "program": "dft", "known_error": "On alloys and other crystals with few anions or none in our tests, it missed measured formation enthalpies by 0.05 eV per atom and volumes by 1.5% on average. Its competing phases and elements may have used any of our builds. Put on one zero, their energies agreed within 0.13 meV per atom in nine of ten, but about one magnetic run in fifty ended in another state."}, "notes": ["A learned potential took the relaxation's first steps, and DFT finished it. No distortion of lower symmetry was looked for, except any that an order of spins or orbitals brings, so the crystal may be unstable against one.", "The hull is built from a list of measured and predicted phases of these elements, in the same method. Most of those were relaxed by a learned potential and then loosely by DFT, which in a few left the potential's cell as it was.", "In our tests the cohesive energies of 22 transition metals missed by 0.4 eV per atom on average, and a compound carries its elements' errors in proportion.", "The states at the Fermi level are averaged over about 0.1 eV.", "The formation energy is relative to hcp Mg, bcc Nb and fcc Rh.", "Our list of phases has no other structure of this formula, so none was compared."], "values": {"formation_energy_eV_per_atom": -0.41, "energy_above_hull_meV_per_atom": 95, "cohesive_energy_eV_per_atom": 4.56, "band_gap_eV": 0.0, "states_at_fermi_level_per_eV_per_atom": 0.59, "unenhanced_sommerfeld_coefficient_mJ_per_K2_per_mol_of_atoms": 1.38, "density_g_per_cm3": 6.58, "volume_Å3_per_atom": 17.52, "magnetic_order": "none", "dimensions_of_bonding": 3, "is_polar": false, "nearest_neighbours_Å": {"Nb–Rh": 2.71, "Mg–Rh": 2.72}, "neighbours": {"Mg": "4 Rh at 2.72 Å and 6 Mg (2 at 3.00, 2 at 3.03 and 2 at 3.28 Å)", "Nb": "8 Rh at 2.71 Å and 4 Nb (2 at 3.00 and 2 at 3.03 Å)", "Rh": "4 Nb at 2.71 Å, 4 Mg at 2.72 Å and 4 Rh (2 at 3.00 and 2 at 3.03 Å)"}, "shortest_distances_of_other_pairs_Å": {"Mg–Nb": 3.36}, "lowest_mixture_of_other_formulas": [{"formula": "Mg3NbRh4", "space_group": "I4/mmm", "share_of_atoms": 0.733, "formation_energy_eV_per_atom": -0.617, "structure_is_by_analogy": true}, {"formula": "Mg44Rh7", "space_group": "F-43m", "share_of_atoms": 0.145, "formation_energy_eV_per_atom": -0.228, "structure_is_from": "the Materials Project"}, {"formula": "Nb8Rh", "space_group": "I4/mmm", "share_of_atoms": 0.122, "formation_energy_eV_per_atom": -0.157, "structure_is_from": "OQMD"}], "energy_above_that_mixture_meV_per_atom": 95}, "structure": {"cell": {"a": 3.031, "b": 19.268, "c": 3.001}, "sites": [["Mg", "4i", 0, 0.1745, 0], ["Nb", "2a", 0, 0, 0], ["Rh", "4j", 0, 0.4129, 0.5]], "relaxed_in": "r²SCAN", "before_relaxation": {"source": "a calculated one from the Alexandria database", "space_group": "Cmmm", "cell": {"a": 3.041, "b": 19.358, "c": 3.016}, "sites": [["Mg", "4i", 0, 0.1762, 0], ["Nb", "2a", 0, 0, 0], ["Rh", "4j", 0, 0.4112, 0.5]]}}, "notes_on_the_results": {"notes": ["No lower state came from starting with parallel or opposed spins. The first, coarse run had moments, which died in the relaxation."]}, "run_times": {"relaxation_and_ground_state": ["The learned potential PET-MAD, first guess at the structure, which DFT may not use (5 atoms): 13 s on 4 vCPUs (AMD EPYC).", "r²SCAN single point, 9 runs: from 8 s (5 atoms, 480 k-points, light settings) to 38 s (10 atoms, 192 k-points, spin-polarised, light settings) on 4 vCPUs (Intel Xeon), summing to 2.8 min.", "r²SCAN single point, 2 runs (10 atoms, spin-polarised, light settings): 6 s (196 k-points) and 7 s (240 k-points) on 16 vCPUs (AMD EPYC).", "r²SCAN relaxation, 3 runs (5 atoms): from 8 s (1,040 k-points, 7 steps) to 12 s (384 k-points, spin-polarised, 8 steps) on 16 vCPUs (AMD EPYC), summing to 31 s.", "r²SCAN single point with band energies (5 atoms, 484 k-points, bands at 410 k-points): 42 s on 4 vCPUs (Intel Xeon).", "Together these used 27 vCPU-minutes."]}}